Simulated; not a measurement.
{"formula": "Rb2PrTmS4", "space_group": "P2/m", "property": "band gap", "method": {"name": "HSE06, without phonons or spin–orbit coupling", "program": "our DFT code", "known_error": "In our tests on six semiconductors with 4f electrons in the core, HSE06's gap was narrower than the measured one, mostly an edge of absorption, by 0.35 eV on average and by up to 0.6."}, "notes": ["Real 4f levels can lie within the gap, and absorb light below it.", "The remaining notes are on the crystal's structure and ground state.", "Pr and Tm are calculated as trivalent, with their 4f electrons held in the core, so those moments and levels are left out. Their PAW files are pslibrary's, regenerated with an added f projector that was set by agreement with VASP.", "Tm's empty 4f level may really lie below the conduction band, and narrow the gap."], "values": {"band_gap_eV": 3.1, "gap_type": "direct", "valence_top_at": "Γ", "conduction_bottom_at": "Γ", "least_direct_gap_eV": 3.1}, "structure": {"cell": {"a": 7.119, "b": 4.104, "c": 7.981, "beta": 107.24}, "sites": [["Rb", "1a", 0, 0, 0], ["Rb", "1e", 0.5, 0.5, 0], ["Pr", "1f", 0, 0.5, 0.5], ["Tm", "1g", 0.5, 0, 0.5], ["S", "2m", 0.2462, 0, 0.6987], ["S", "2n", 0.2813, 0.5, 0.3067]], "relaxed_in": "r²SCAN+rVV10", "starting_structure": "a calculated one from the Alexandria database"}, "ground_state": {"method": "r²SCAN+rVV10", "program": "our DFT code", "energy_above_hull_meV_per_atom": 14, "band_gap_eV": 2.51, "magnetic_order_without_4f_moments": "none"}, "run_times": {"this_property": ["Our DFT code, HSE06 single point with band energies (8 atoms, 50 k-points, bands at 6 k-points): 2.4 min on 16 vCPUs (Intel Xeon)."]}}